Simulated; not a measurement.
{"formula": "BaMnO3", "space_group": "P6_3/mmc", "property": "each d shell's own U and V, and the gap and moments with them", "method": {"name": "linear response for U and V, starting from the crystal as relaxed in r²SCAN+U (U = 1.7 eV on Mn)", "program": "dft", "settings": {"element": "Mn"}, "run_in": "PBEsol+U+V", "as_run": ["The DFT code calculated U and V by linear response in PBEsol, in the ground state's magnetic order and with no atom moved, and repeated that until they were self-consistent."], "by_quantity": ["band gap, spin moment of Mn: PBEsol with its own U and V"], "in_general": "U, the repulsion within a d shell, and V, that with the ligands' p shells, come from their occupations' response to shifted levels, self-consistently in PBEsol, on the ground state's structure and magnetic order. A U belongs to its functional and orbitals, here the 2+ ions'. Gaps missed measured ones by 0.7 eV on average. A 3d oxide's valence top can be falsely O p, as in LiCoO₂. The DFT code calculates the states, their responses and each U and V. Our own scripts take means, gaps and orbitals' shares from its outputs, and the middle of any V that it gives only as a range.", "caveats": ["U and V are calculated, but the orbitals on which they act were chosen here partly for giving gaps nearer to some measured ones, perhaps including this crystal's."]}, "notes": ["The DFT code calculated U and V by linear response in PBEsol, in the ground state's magnetic order and with no atom moved, and repeated that until they were self-consistent."], "structure": {"cell": {"a": 5.715, "c": 4.842}, "sites": [["Ba", "2c", "1/3", "2/3", 0.25], ["Mn", "2a", 0, 0, 0], ["O", "6h", 0.8517, 0.7034, 0.25]], "relaxed_in": "r²SCAN+U (U = 1.7 eV on Mn)", "starting_structure": "a calculated one from the Materials Project"}, "values": {"mean_U_by_linear_response_in_eV": 7.01, "mean_V_to_the_ligands_by_linear_response_in_eV": 1.11, "band_gap_by_PBEsol+U+V_in_eV": 2.63, "largest_moment_of_an_atom_by_PBEsol+U+V_in_μB": 2.68, "d_share_of_the_valence-band_top_by_PBEsol+U+V_in_%": 1}, "notes_on_the_results": {"notes": ["U: Mn 7.01 eV. V: Mn–O 1.11 eV at 1.90 Å.", "Raising the d levels of one Mn atom drives electrons out of its shell at 0.288 per eV with the potential held, and at 0.0994 once the other electrons have responded. U is roughly the difference of those two rates' reciprocals.", "Occupations of the natural d orbitals, out of 1: Mn, 5.01 electrons, majority 0.99 × 3, 0.54 × 2 and minority 0.31 × 2, 0.11 × 3.", "Band gap: U and V give 2.63 eV, the same U alone gives 1.95 eV, and plain PBEsol gives 1.72 eV.", "Moments within atomic spheres, with U and V, with the same U alone and with neither, in turn: Mn 2.68, 2.86 and 2.17 μB.", "Within 0.3 eV of the k-mesh's band edges, the valence band is 96% O p, and the conduction band 46% Mn d and 41% O p. Here d is counted on the 2+ ions' orbitals. So large a U sinks the filled d levels too far: the top came out mostly O p even in oxides whose real top is a 3d shell's, such as LiCoO₂, so this can't show whether the real top is d or p."]}, "run_times": {"this_calculation": ["PBEsol+U+V self-consistent Hubbard parameters by DFPT with ground states and bands (20 atoms, 8 k-points, 8-point q-mesh, spin-polarised): 9.2 min on 16 vCPUs (AMD EPYC)."]}}